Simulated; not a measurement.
{"formula": "HgCd2O3", "space_group": "R-3m", "property": "Bader charges", "method": {"name": "r²SCAN, with Bader's analysis of the density", "program": "our DFT code", "known_error": "In our tests on over 100 crystals, our DFT code's and VASP's mean charges of an element differed by 0.01 e in the median, and by about 0.3 e at most, in perchlorates, where our DFT code's match a calculation with all the electrons."}, "notes": ["Sites are numbered by element in the order of the structure's list, and are given only where an element's atoms differ by 0.05 e or more.", "A Bader charge is not an oxidation state: in a salt it's usually smaller, and in an alloy it also counts how the atoms share the space.", "Our own script averages the atoms' charges, and gives any maximum of the density on a bond between two like atoms of a non-metal or metalloid to those atoms.", "The values leave out spin–orbit coupling.", "The remaining notes are on the crystal's structure and ground state.", "The gap of an oxide of Zn, Cd, In or tetravalent Sn in r²SCAN is often half the real one."], "values": {"mean_charges_e": {"Hg": 0.81, "Cd": 1.29, "O": -1.13}, "charges_of_unlike_sites_e": {"O1": -1.24, "O2": -1.08}, "mean_basin_volumes_Å3": {"Hg": 23.0, "Cd": 14.2, "O": 13.1}}, "structure": {"cell": {"a": 3.42, "c": 26.828}, "sites": [["Hg", "3a", 0, 0, 0], ["Cd", "6c", 0, 0, 0.216], ["O", "3b", 0, 0, 0.5], ["O", "6c", 0, 0, 0.0736]], "relaxed_in": "r²SCAN", "starting_structure": "a calculated one from the Alexandria database"}, "ground_state": {"method": "r²SCAN", "program": "our DFT code", "energy_above_hull_meV_per_atom": 7, "magnetic_order": "none"}, "run_times": {"this_property": ["Our DFT code, r²SCAN single point with Bader charges (6 atoms, 512 k-points): 8 s on 4 vCPUs (AMD EPYC)."]}}